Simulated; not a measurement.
{"formula": "Lu2CoGa8", "space_group": "P4/mmm", "property": "electric field gradients and quadrupole couplings", "method": {"name": "r²SCAN", "program": "dft", "known_error": "In our tests on 74 crystals, 83 quadrupole couplings of various elements lay typically 10% from the measured ones, and within 25% four times in five, though small ones can be far off."}, "notes": ["The gradients are for atoms at rest. Vzz is the tensor's principal value of largest size. A coupling is the size of eQVzz/h, for the isotope's tabulated quadrupole moment Q (Stone, IAEA, INDC(NDS)-0833, 2021). A site's number counts its element's sites in the structure's order.", "Spin–orbit coupling is left out, which can move the gradients at and beside Lu. In our tests it moved some heavy elements' by next to nothing, and Bi's in Bi₂Se₃ by over half."], "caution": "Some of these results are doubtful; see the notes after them.", "values": {"sites": {"Lu": {"Vzz_1e21_V_per_m2": -0.97, "asymmetry": 0.0, "isotope": "175Lu", "quadrupole_coupling_size_MHz": 81.7, "highest_NQR_line_MHz": 17.5}, "Co": {"Vzz_1e21_V_per_m2": null}, "Ga1": {"Vzz_1e21_V_per_m2": 7.72, "asymmetry": 0.14, "Vzz_axis": "at right angles to c", "isotope": "69Ga", "quadrupole_coupling_size_MHz": 31.9, "highest_NQR_line_MHz": 16.0}, "Ga2": {"Vzz_1e21_V_per_m2": 6.48, "asymmetry": 0.0, "Vzz_axis": "along c", "isotope": "69Ga", "quadrupole_coupling_size_MHz": 26.8, "highest_NQR_line_MHz": 13.4}, "Ga3": {"Vzz_1e21_V_per_m2": 12.5, "asymmetry": 0.47, "Vzz_axis": "at right angles to c", "isotope": "69Ga", "quadrupole_coupling_size_MHz": 51.8, "highest_NQR_line_MHz": 26.8}}}, "structure": {"cell": {"a": 4.149, "c": 10.829}, "sites": [["Lu", "2g", 0, 0, 0.3073], ["Co", "1a", 0, 0, 0], ["Ga", "2e", 0, 0.5, 0.5], ["Ga", "2h", 0.5, 0.5, 0.3037], ["Ga", "4i", 0, 0.5, 0.118]], "relaxed_in": "r²SCAN", "starting_structure": "a calculated one from the Materials Project"}, "ground_state": {"method": "r²SCAN", "program": "dft", "energy_above_hull_meV_per_atom": 0, "magnetic_order": "none"}, "notes_on_the_results": {"notes": ["In 10²¹ V/m², Vzz comes out as −0.12 (asymmetry 0.00) at Co. That isn't given as a value, since it changes much with the k-points.", "By Löwdin's projections, Ga1's p orbital along the axis of Vzz holds 0.55 electrons, and the two across it 0.72 each on average; Ga2's p orbital along the axis of Vzz holds 0.59 electrons, and the two across it 0.73 each on average; Ga3's p orbital along the axis of Vzz holds 0.54 electrons, and the two across it 0.78 each on average. These counts move charge from anions to cations, so they compare only between sites with like neighbours, and to about 0.03 electron. In our tests such counts followed large changes of a gradient, but not always those of about 10%.", "At Lu, a coarser mesh of k-points may change the gradient by up to a quarter, or by 0.04 × 10²¹ V/m² where it is small."]}, "run_times": {"this_property": ["r²SCAN single point with electric field gradients (11 atoms, 968 k-points): 16 s on 16 vCPUs (AMD EPYC).", "r²SCAN single point with electric field gradients (11 atoms, 486 k-points): 36 s on 4 vCPUs (AMD EPYC).", "r²SCAN single point (11 atoms, 486 k-points): 52 s on 4 vCPUs (AMD EPYC).", "Together these used 10 vCPU-minutes."]}}